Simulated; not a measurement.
{"formula": "Ba6RhPtAu2", "space_group": "R3", "property": "electric field gradients and quadrupole couplings", "method": {"name": "r²SCAN", "program": "dft", "known_error": "These runs use's own PAW data, which differ from the ground state's."}, "notes": ["The gradients are for atoms at rest. Vzz is the tensor's principal value of largest size. A coupling is the size of eQVzz/h, for the isotope's tabulated quadrupole moment Q (Stone, IAEA, INDC(NDS)-0833, 2021). A site's number counts its element's sites in the structure's order.", "Spin–orbit coupling is left out, which can move the gradients at and beside Pt and Au. In our tests it moved some heavy elements' by next to nothing, and Bi's in Bi₂Se₃ by over half.", "We haven't compared a gradient at Pt with measurement, so the known error doesn't cover it."], "caution": "Some of these results are doubtful; see the notes after them.", "structure": {"cell": {"a": 7.957, "c": 22.248}, "sites": [["Ba", "9b", 0.0002, 0.3646, 0], ["Ba", "9b", 0.0091, 0.6403, 0.4981], ["Rh", "3a", 0, 0, 0.7443], ["Pt", "3a", 0, 0, 0.2453], ["Au", "3a", 0, 0, 0.4287], ["Au", "3a", 0, 0, 0.9289]], "relaxed_in": "r²SCAN", "starting_structure": "a calculated one from the Alexandria database"}, "values": {"sites": {"Ba1": {"Vzz_1e21_V_per_m2": 5.35, "asymmetry": 0.76, "isotope": "137Ba", "quadrupole_coupling_size_MHz": 30.5, "highest_NQR_line_MHz": 16.6}, "Ba2": {"Vzz_1e21_V_per_m2": -6.25, "asymmetry": 0.85, "isotope": "137Ba", "quadrupole_coupling_size_MHz": 35.7, "highest_NQR_line_MHz": 19.9}, "Rh": {"Vzz_1e21_V_per_m2": null}, "Pt": {"Vzz_1e21_V_per_m2": -1.02, "asymmetry": 0.0}, "Au1": {"Vzz_1e21_V_per_m2": -8.22, "asymmetry": 0.0, "Vzz_axis": "along c", "isotope": "197Au", "quadrupole_coupling_size_MHz": 109, "highest_NQR_line_MHz": 54.4}, "Au2": {"Vzz_1e21_V_per_m2": -4.95, "asymmetry": 0.0, "Vzz_axis": "along c", "isotope": "197Au", "quadrupole_coupling_size_MHz": 65.5, "highest_NQR_line_MHz": 32.8}}}, "ground_state": {"method": "r²SCAN", "program": "dft", "energy_above_hull_meV_per_atom": 46, "magnetic_order": "none"}, "notes_on_the_results": {"notes": ["In 10²¹ V/m², Vzz comes out as +0.04 (asymmetry 0.00) at Rh. That isn't given as a value, since it changes much with the k-points.", "By Löwdin's projections in the DFT code, Au1's d orbitals hold 9.73 electrons, and dxy + dx²−y² − (dxz + dyz)/2 − dz² is 0.00, with z along the axis of Vzz; Au2's d orbitals hold 9.73 electrons, and dxy + dx²−y² − (dxz + dyz)/2 − dz² is 0.00, with z along the axis of Vzz. These counts move charge from anions to cations, so they compare only between sites with like neighbours, and to about 0.03 electron. A positive imbalance makes Vzz more positive, but uneven p orbitals, which aren't counted, often outweigh it.", "The gradient at Pt is what is left of large parts that cancel.", "The gradient at Au1 and Au2 is less sure than the known error says. Those of linear gold(I) were 11 to 38% too small, and those of square-planar gold(III) up to 1.9 mm/s off, most of all where the measured one is near zero.", "At Ba1, Ba2 and Pt, a coarser mesh of k-points may change the gradient by up to a quarter, or by 0.04 × 10²¹ V/m² where it is small.", "Where the asymmetry is near 1, Vzz's sign and axis say little."]}, "run_times": {"this_property": ["r²SCAN single point with electric field gradients (10 atoms, 11×11×11 k-mesh): 2.5 min on 16 vCPUs (Intel Xeon).", "r²SCAN single point with electric field gradients on a coarser k-mesh as a check (10 atoms, 448 k-points): 3.2 min on 4 vCPUs (Intel Xeon).", "r²SCAN single point (10 atoms, 245 k-points): 23 s on 16 vCPUs (AMD EPYC).", "Together these used 59 vCPU-minutes."]}}